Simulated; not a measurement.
{"formula": "Co4InO8", "space_group": "C2/m", "property": "magnetic ordering temperature, exchange couplings and magnons", "method": {"name": "r²SCAN+U (U = 2.3 eV on Co) fit to collinear orders' energies, with a classical Monte Carlo", "program": "The DFT code and UppASD 6.0.2", "known_error": "On oxides and fluorides with a U it was mostly too low, and came within a quarter of the measured ordering temperature for 7 of 9 in our first test but only 1 of 11 in a second, where it gave 0.1 to 2 times the measured one, and it was far too high for a ferromagnetic iodide."}, "notes": ["The couplings are from the energies of collinear orders, with the relaxed crystal held. 14 runs were made, in cells of up to 52 atoms. The k-meshes have 16 to 32 points.", "The Curie–Weiss temperature is much rougher than an ordering temperature, and can have the wrong sign where couplings compete.", "With the same couplings, quantum spins S would have mean-field and Curie–Weiss temperatures (S + 1)/S times as large as these classical ones.", "With a U the couplings and magnons may still be too strong. Classical spins order too low, which can hide that in the temperature.", "An element's sites are numbered as they come in the structure.", "The remaining notes are on the crystal's structure and ground state.", "In our tests on oxides, the gap in r²SCAN with a U missed measured ones by 0.5 eV on average, and was about as often too wide as too narrow.", "r²SCAN+U can choose the wrong magnetic order, or give one to a crystal that really has none.", "With a U, an order of the d orbitals can distort a crystal far more than it really does."], "caution": "Some of these results are doubtful; see the notes after them.", "structure": {"cell": {"a": 9.66, "b": 5.634, "c": 6.086, "beta": 122.88}, "sites": [["Co", "2a", 0, 0, 0], ["Co", "2b", 0, 0.5, 0], ["Co", "4e", 0.25, 0.25, 0], ["In", "2c", 0, 0, 0.5], ["O", "4i", 0.2258, 0, 0.1833], ["O", "4i", 0.2608, 0, 0.8015], ["O", "8j", 0.0164, 0.2423, 0.8014]], "relaxed_in": "r²SCAN+U (U = 2.3 eV on Co)", "starting_structure": "a calculated one from the Alexandria database"}, "values": {"neel_temperature_K": null}, "ground_state": {"method": "r²SCAN+U", "program": "dft", "energy_above_hull_meV_per_atom": 115, "magnetic_order": "antiferromagnetic"}, "notes_on_the_results": {"notes": ["The fit is too poor for any of the figures below to be given as a value. Such a misfit comes from couplings of more than two spins, from orbitals that are filled differently in different orders, or from longer couplings than could be fitted.", "They are fitted to E = −Σ J e·e over pairs of unit vectors, so a positive J favours parallel spins. There are 5 couplings, out to 8.2 Å, which take in those of longer bonds. Of the couplings, 2 are too small to tell from none, and taken as none. The fit misses the energies by 0.91 meV per spin, where those energies span 12 meV per spin. The spins are Co1 1.0 μB, by the orders' net moments.", "The chief couplings in meV, each with the first atom's number of such neighbours and how their spins lie: Co1–Co1 +2.33 (4 at 5.59 Å, parallel), −0.72 (4 at 6.03 Å, opposed), −0.87 (2 at 6.09 Å, opposed).", "All of one atom's couplings add up to: Co1 +13.9 meV. In such a sum each counts as positive where it favours this order. In the model, parallel spins lie 4.6 meV per spin above this order, with the structure held.", "In the model this order is stable against every small turn, so no spiral, canting or other order lies lower.", "In a classical Monte Carlo (UppASD) it orders at 41 K, against 54 K in mean field. The Curie–Weiss temperature is +18 K for these classical spins.", "Magnons, by UppASD's linear spin-wave theory without anisotropy: their band is 47 meV wide, and long waves travel at 10 km/s in the fastest direction and 6.4 in the slowest.", "The remaining notes are on the crystal's structure and ground state.", "The crystal's relaxation began in space group R-3m with 13 atoms in the primitive cell, and didn't keep that symmetry."]}, "run_times": {"this_property": ["r²SCAN+U single point, 14 runs (spin-polarised): from 16 s (26 atoms, 32 k-points) to 59 s (52 atoms, 16 k-points) on 16 vCPUs, summing to 9.1 min.", "UppASD, classical Heisenberg Monte Carlo temperature scan with the model's ground state and spin waves (2 spins and 10 couplings per cell, supercells of some thousands of spins): 21 s on 16 vCPUs (AMD EPYC).", "Together these used 2.5 vCPU-hours."]}}